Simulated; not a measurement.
{"material": "amorphous SiO₂/largely crystalline HfO₂ with an oxide layer of 75% Yb and 25% Sr", "family": "dipole layers between amorphous silica and largely crystalline hafnia", "design": {"dopant": "Yb", "codopant": "Sr", "share": 25}, "added_cations_1e14_per_cm2": {"Sr": 1.81, "Yb": 5.44}, "method": "Learned potentials made this structure. NEP89 quenched the two films, and PET-MAD relaxed them, and then, with every mass set to 25 u, melted the middle of the stack at 5000 K, held it at 3200 K for 4.5 ps, cooled it to 1400 K in 9 ps and then to 100 K, and relaxed it. r²SCAN in VASP at 420 eV (PAW, Γ point, dipole correction) then relaxed it for up to 12 steps, towards 0.12 eV/Å. Atoms tagged 0 stayed where the potentials put them, and those tagged 2 moved as one body. A threshold shift is the vacuum step of a blank, which is the same stack with a layer of HfO₂, less this stack's. The learned potential is poor for open 4f shells, so it melted Lu in place of Yb, and only the DFT relaxation tells the two apart. There Yb is trivalent, with its 4f electrons held in the core, so their levels are left out of the gap. Our DFT code has no PAW file of Eu, Gd or Yb with 4f in the core, so VASP calculated these cells. The undoped ones are our DFT code's.", "check_against_measurements": "This method missed its check: for six elements, differences between mean shifts were 0.32 V off, where 0.25 was allowed and predicting no change gives 0.44. That supports a large change's direction, and not its size. The other quantities are unchecked. Measured with Sr alone, in other stacks: the most negative of five caps of unknown dose (Kirsch et al., Applied Physics Letters, 2008), whose shifts were 0.25 to 0.6 V in size (Sivasubramani et al., VLSI Symposium 2007). No measured shift was compared for Yb.", "limits": "There is no silicon channel, gate metal or fixed charge, and the layer was put at the interface by hand. The potentials have no explicit long-range electrostatics. PET-MAD's energies favour large dipoles more than r²SCAN's do, so it probably exaggerates differences between layers. The slab's free faces can set its gap. The melt's height is fixed by an assumed volume for each oxide, which the added thickness mostly repeats.", "note": "This is one small glass. Its step scatters from glass to glass by 0.6 to 1.2 V, depending on the layer, so only the mean of many is a prediction. A state's shares are of its weight inside VASP's PAW spheres, and another division would give other shares.", "zero_of_the_shifts": "The blank only adds HfO₂ to HfO₂, which should shift nothing, yet its vacuum step lies 0.26 ± 0.05 V from that of the stack with no layer, for an unknown cause. So the zero of these shifts is unsure by about that much, and those from the blank were mostly more negative than the measured ones.", "threshold_shift_of_all_cells_V": {"mean": -0.468, "standard_error": 0.078, "cells": 127, "mean_from_the_stack_with_no_layer": -0.205}, "r2SCAN": {"vacuum_step_hafnia_less_silica_eV": -2.397, "slab_gap_eV": 3.648, "highest_filled_state_shares": {"O": 0.96, "Si": 0.01, "Hf": 0.0, "Yb": 0.02, "Sr": 0.01}, "lowest_empty_state_shares": {"O": 0.14, "Si": 0.0, "Hf": 0.85, "Yb": 0.0, "Sr": 0.0}, "threshold_shift_V": 0.975, "largest_force_left_eV_per_angstrom": 0.256, "dopants": {"Sr": {"effective_coordination_number": 5.47, "oxygen_bond_angstrom": 2.61, "share_of_its_oxygens_on_Si": 0.83, "share_of_its_oxygens_on_Hf": 0.25}, "Yb": {"effective_coordination_number": 5.04, "oxygen_bond_angstrom": 2.187, "share_of_its_oxygens_on_Si": 0.67, "share_of_its_oxygens_on_Hf": 0.37}}, "Si_O_Si_bridges": 37, "oxygens_on_one_Si": 22, "O_O_bonds": 0}, "structure_from_the_learned_potentials": {"cell_angstrom": [10.5, 10.5, 29.0], "elements": "O O Si O O O O O O Si Si O Si Si Si O O O Si O O O Si O O O Si Si O O Si O O O Si O Si O O Si O O O O O Si O Si O Si Si O O Si Si Si O O O O O Si O O O O Si Si O O O O Hf Hf O Hf O O Hf O Hf O O Hf Hf O Hf O Hf O O O O O O Hf O O O O O Hf O Hf O O Hf Hf O O Hf O O O O O O O O O Hf O O O O Hf O O Hf Hf Hf O O Hf O Hf Hf O O O O O Hf O Yb O O O O O O O Yb Yb Sr O O Yb O Yb O Sr Yb", "tags": "1000010001111101010001000001111010010001110111011001110010010001001010101112121211112221212222111111221111212121222121221211221211112222222211221111111111111111111", "positions_angstrom": [[5.318, 4.495, 10.177], [2.27, 1.735, 8.425], [4.449, 5.534, 6.227], [8.019, 7.15, 5.235], [8.524, 3.012, 6.459], [10.31, 6.572, 10.647], [5.318, 6.712, 5.487], [0.569, 9.319, 8.675], [6.514, 10.289, 7.725], [2.832, 0.774, 9.622], [2.9, 7.552, 11.794], [5.813, 8.587, 9.744], [0.232, 0.933, 11.393], [1.803, 0.715, 16.555], [6.81, 8.898, 8.543], [7.22, 6.469, 16.136], [5.598, 1.404, 5.862], [8.338, 9.013, 9.183], [6.651, 0.181, 6.127], [6.735, 7.722, 7.433], [9.37, 0.597, 7.878], [3.93, 0.955, 13.04], [8.494, 4.187, 7.572], [1.124, 5.967, 8.35], [9.398, 8.479, 6.926], [2.342, 7.92, 7.204], [1.857, 1.486, 6.837], [9.069, 3.051, 10.082], [4.035, 1.456, 10.466], [9.86, 5.563, 15.963], [9.963, 1.276, 14.246], [7.057, 4.287, 8.272], [3.37, 3.42, 12.262], [2.818, 5.676, 6.133], [5.484, 4.293, 8.617], [10.398, 2.475, 10.923], [4.62, 2.615, 6.36], [8.17, 0.663, 5.69], [8.886, 5.684, 7.156], [5.846, 8.329, 11.365], [1.801, 8.321, 12.718], [6.76, 9.506, 11.988], [1.88, 10.378, 6.605], [6.554, 6.906, 11.703], [7.926, 1.948, 10.018], [1.172, 6.17, 9.963], [4.791, 5.529, 7.823], [8.538, 6.222, 15.191], [4.278, 8.415, 11.848], [1.972, 9.331, 7.839], [1.638, 6.504, 6.884], [8.534, 4.196, 11.173], [1.662, 0.484, 10.754], [2.378, 4.681, 12.139], [9.27, 1.555, 6.555], [6.573, 7.714, 5.813], [2.364, 7.288, 10.3], [0.367, 1.914, 6.278], [4.869, 4.063, 5.628], [5.874, 2.558, 12.161], [4.868, 2.918, 7.961], [9.285, 6.987, 6.273], [3.149, 9.836, 8.831], [9.042, 7.77, 14.806], [9.59, 3.572, 8.6], [6.321, 9.27, 5.34], [4.313, 2.101, 11.987], [9.541, 9.507, 8.182], [9.504, 10.433, 11.303], [3.066, 2.214, 6.04], [1.794, 4.791, 10.638], [0.346, 6.641, 5.882], [5.073, 4.208, 19.626], [8.541, 4.082, 19.689], [1.624, 2.139, 17.34], [3.279, 0.6, 22.228], [10.261, 2.69, 15.015], [8.529, 9.692, 21.749], [5.115, 9.368, 19.661], [6.777, 7.287, 23.762], [6.882, 1.608, 18.462], [6.83, 0.283, 20.088], [10.346, 5.552, 20.138], [8.628, 9.432, 19.486], [10.278, 5.848, 22.239], [3.275, 4.474, 23.713], [8.532, 3.183, 23.336], [1.773, 10.172, 17.809], [5.03, 8.435, 23.333], [8.522, 5.45, 18.263], [1.53, 6.964, 21.947], [5.027, 1.718, 21.942], [5.029, 6.966, 21.944], [3.276, 9.724, 23.696], [0.628, 0.989, 13.015], [6.903, 6.65, 18.166], [5.158, 2.723, 18.079], [3.253, 8.356, 19.713], [8.15, 0.032, 17.816], [10.255, 0.217, 20.085], [10.277, 7.286, 23.762], [3.279, 5.847, 22.239], [3.312, 0.401, 20.033], [3.389, 6.819, 18.418], [4.902, 8.118, 17.744], [6.37, 9.564, 15.542], [6.778, 5.85, 22.236], [1.381, 4.115, 19.72], [10.282, 2.033, 23.756], [5.05, 5.57, 18.096], [8.529, 8.438, 23.334], [5.144, 0.186, 18.108], [8.534, 4.442, 21.756], [1.533, 1.718, 21.937], [1.524, 9.689, 21.749], [10.433, 8.276, 19.496], [6.781, 9.73, 23.705], [6.804, 8.244, 19.576], [5.034, 9.69, 21.75], [10.283, 4.476, 23.713], [1.413, 9.566, 19.682], [3.279, 2.03, 23.762], [3.197, 3.104, 19.644], [8.279, 5.337, 13.828], [5.024, 4.44, 21.757], [5.028, 3.183, 23.337], [1.035, 0.337, 15.236], [6.779, 4.476, 23.707], [4.594, 9.528, 16.284], [3.517, 1.591, 18.384], [8.22, 9.251, 16.036], [3.238, 5.598, 20.046], [8.527, 6.966, 21.945], [10.281, 0.598, 22.229], [6.779, 2.036, 23.758], [1.529, 8.433, 23.334], [6.779, 0.601, 22.23], [3.281, 7.284, 23.765], [10.278, 9.728, 23.704], [8.53, 1.717, 21.943], [8.282, 2.858, 17.832], [6.798, 2.987, 19.974], [1.531, 3.182, 23.335], [1.529, 4.438, 21.754], [7.466, 0.996, 11.793], [3.312, 8.819, 15.032], [3.206, 6.083, 12.518], [3.448, 0.794, 16.301], [10.269, 3.034, 19.439], [6.716, 5.547, 20.053], [8.809, 1.941, 13.189], [8.589, 8.066, 17.749], [10.217, 3.464, 16.98], [6.553, 4.762, 11.751], [1.612, 6.824, 14.789], [1.201, 4.822, 17.904], [1.19, 4.694, 13.248], [2.439, 10.184, 13.587], [1.873, 7.232, 17.283], [10.378, 6.618, 18.102], [9.076, 0.123, 14.955], [8.991, 8.08, 11.798], [9.71, 3.947, 13.061]]}, "structure_after_r2SCAN": {"cell_angstrom": [10.5, 10.5, 29.0], "elements": "O O Si O O O O O O Si Si O Si Si Si O O O Si O O O Si O O O Si Si O O Si O O O Si O Si O O Si O O O O O Si O Si O Si Si O O Si Si Si O O O O O Si O O O O Si Si O O O O Hf Hf O Hf O O Hf O Hf O O Hf Hf O Hf O Hf O O O O O O Hf O O O O O Hf O Hf O O Hf Hf O O Hf O O O O O O O O O Hf O O O O Hf O O Hf Hf Hf O O Hf O Hf Hf O O O O O Hf O Yb O O O O O O O Yb Yb Sr O O Yb O Yb O Sr Yb", "tags": "1000010001111101010001000001111010010001110111011001110010010001001010101112121211112221212222111111221111212121222121221211221211112222222211221111111111111111111", "positions_angstrom": [[5.327, 4.471, 10.184], [2.27, 1.735, 8.425], [4.449, 5.534, 6.227], [8.019, 7.15, 5.235], [8.524, 3.012, 6.459], [10.437, 6.347, 10.791], [5.318, 6.712, 5.487], [0.569, 9.319, 8.675], [6.514, 10.289, 7.725], [2.879, 0.776, 9.596], [2.981, 7.483, 11.731], [5.823, 8.583, 9.748], [0.291, 0.883, 11.348], [2.098, 0.59, 16.373], [6.81, 8.898, 8.543], [7.444, 6.358, 15.991], [5.598, 1.404, 5.862], [8.342, 8.998, 9.183], [6.651, 0.181, 6.127], [6.735, 7.722, 7.433], [9.37, 0.597, 7.878], [4.021, 0.886, 12.972], [8.494, 4.187, 7.572], [1.124, 5.967, 8.35], [9.398, 8.479, 6.926], [2.342, 7.92, 7.204], [1.857, 1.486, 6.837], [9.071, 2.981, 10.031], [4.105, 1.442, 10.413], [10.095, 5.523, 15.798], [9.939, 1.289, 14.061], [7.057, 4.287, 8.272], [3.535, 3.374, 12.255], [2.818, 5.676, 6.133], [5.484, 4.293, 8.617], [10.424, 2.426, 10.875], [4.62, 2.615, 6.36], [8.17, 0.663, 5.69], [8.886, 5.684, 7.156], [5.896, 8.279, 11.358], [1.85, 8.2, 12.661], [6.836, 9.424, 11.993], [1.88, 10.378, 6.605], [6.576, 6.839, 11.668], [7.969, 1.849, 9.941], [1.26, 6.064, 9.96], [4.791, 5.529, 7.823], [8.758, 6.158, 15.036], [4.32, 8.396, 11.829], [1.972, 9.331, 7.839], [1.638, 6.504, 6.884], [8.536, 4.128, 11.097], [1.74, 0.464, 10.756], [2.537, 4.612, 12.071], [9.27, 1.555, 6.555], [6.573, 7.714, 5.813], [2.428, 7.216, 10.248], [0.367, 1.914, 6.278], [4.869, 4.063, 5.628], [5.984, 2.473, 12.099], [4.868, 2.918, 7.961], [9.285, 6.987, 6.273], [3.149, 9.836, 8.831], [9.234, 7.707, 14.637], [9.59, 3.572, 8.6], [6.321, 9.27, 5.34], [4.42, 2.034, 11.936], [9.541, 9.507, 8.182], [9.568, 10.371, 11.284], [3.066, 2.214, 6.04], [1.971, 4.687, 10.557], [0.346, 6.641, 5.882], [5.334, 4.063, 19.413], [8.791, 3.93, 19.486], [1.865, 2.035, 17.104], [3.571, 0.44, 22.012], [10.402, 2.607, 14.874], [8.821, 9.531, 21.534], [5.382, 9.244, 19.458], [7.07, 7.126, 23.547], [7.13, 1.482, 18.28], [7.109, 0.152, 19.891], [10.646, 5.435, 19.937], [8.9, 9.307, 19.29], [10.571, 5.687, 22.024], [3.567, 4.313, 23.497], [8.824, 3.023, 23.12], [2.23, 10.155, 17.728], [5.322, 8.274, 23.118], [8.783, 5.309, 18.084], [1.822, 6.803, 21.731], [5.32, 1.558, 21.727], [5.321, 6.806, 21.729], [3.569, 9.564, 23.48], [0.681, 0.946, 12.973], [7.16, 6.524, 18.002], [5.421, 2.587, 17.91], [3.534, 8.211, 19.574], [8.407, -0.092, 17.644], [10.559, 0.073, 19.887], [10.569, 7.126, 23.546], [3.571, 5.686, 22.024], [3.636, 0.266, 19.872], [3.663, 6.716, 18.253], [5.146, 8.008, 17.582], [6.611, 9.413, 15.41], [7.07, 5.69, 22.021], [1.669, 4.014, 19.503], [10.575, 1.873, 23.54], [5.323, 5.453, 17.931], [8.821, 8.277, 23.118], [5.404, 0.065, 17.919], [8.826, 4.282, 21.541], [1.825, 1.557, 21.722], [1.816, 9.529, 21.533], [10.691, 8.163, 19.3], [7.073, 9.569, 23.49], [7.075, 8.121, 19.384], [5.326, 9.53, 21.534], [10.576, 4.315, 23.498], [1.702, 9.392, 19.496], [3.571, 1.87, 23.547], [3.453, 2.972, 19.427], [8.459, 5.302, 13.678], [5.316, 4.279, 21.541], [5.32, 3.022, 23.122], [1.288, -0.003, 15.183], [7.071, 4.316, 23.492], [4.822, 9.409, 16.104], [3.769, 1.439, 18.204], [8.452, 9.164, 15.891], [3.518, 5.456, 19.852], [8.82, 6.806, 21.729], [10.573, 0.438, 22.014], [7.071, 1.876, 23.543], [1.821, 8.273, 23.118], [7.071, 0.44, 22.015], [3.573, 7.123, 23.55], [10.57, 9.567, 23.489], [8.822, 1.557, 21.727], [8.549, 2.712, 17.672], [7.064, 2.849, 19.786], [1.824, 3.022, 23.12], [1.821, 4.278, 21.538], [7.527, 0.904, 11.714], [3.548, 8.681, 14.886], [3.348, 6.023, 12.442], [3.74, 0.71, 16.093], [10.559, 2.943, 19.217], [6.998, 5.39, 19.864], [8.813, 1.975, 13.077], [8.851, 7.941, 17.571], [10.486, 3.368, 16.813], [6.588, 4.692, 11.739], [1.801, 6.711, 14.682], [1.48, 4.73, 17.69], [1.34, 4.621, 13.168], [2.555, 10.052, 13.464], [2.115, 7.2, 17.209], [10.621, 6.507, 17.935], [9.226, 0.065, 14.801], [9.072, 7.969, 11.794], [9.862, 3.942, 12.848]]}, "run_times": ["melt and quench of 2 cells with the learned potential PET-MAD, 64 runs (163 atoms): 2,283 to 5,986 s each on 4 vCPUs (AMD EPYC, Intel Xeon).", "r²SCAN relaxation in VASP, 127 runs (163 atoms): 1,312 to 5,011 s each on 16 vCPUs (AMD EPYC, Intel Xeon).", "HSE06 single point in VASP, 4 runs (163 atoms): 970 to 1,998 s each on 16 vCPUs (AMD EPYC)."]}